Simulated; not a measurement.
{"formula": "Y3Cu4Sn4", "space_group": "Immm", "property": "surface energy and work function", "of": {"face": "(0 1 1)", "termination": "YCu, with Sn at 0.40 Å beneath it as cut"}, "method": {"name": "r²SCAN on a slab", "program": "dft", "known_error": "In our r²SCAN tests, work functions were 0.2 eV too low on average and up to 0.7 (37 faces of 16 crystals), and five elements' mean surface energies within 21% of measurement; compounds' are untested."}, "notes": ["The surface stress is rough: in our test on one face of a metal, it went from 0.8 to 1.9 N/m with the mesh and the thickness.", "The slab is bare and stoichiometric. A learned potential (PET-OMat) chose its cut and starting positions, from which r²SCAN relaxed it. A reconstruction may have been missed, and no other thickness was tried.", "The values leave out spin–orbit coupling."], "structure": {"cell": {"a": 4.453, "b": 6.932, "c": 14.66}, "sites": [["Y", "2a", 0, 0, 0], ["Y", "4j", 0.5, 0, 0.3683], ["Cu", "8l", 0, 0.314, 0.3297], ["Sn", "4h", 0, 0.2023, 0.5], ["Sn", "4i", 0, 0, 0.2166]], "relaxed_in": "r²SCAN", "starting_structure": "a calculated one from the Materials Project", "slab": {"atoms": 22, "thickness_A": 12.5, "surface_cell": {"a": 4.45, "b": 8.41, "gamma": 74.6}}}, "values": {"surface_energy_J_per_m2": 1.02, "work_function_eV": 3.96, "tensile_surface_stress_averaged_over_directions_N_per_m": -0.1, "outer_atoms_move_out_from_slab_middle_A": {"Cu": -0.75, "Y": -0.25}}, "ground_state": {"method": "r²SCAN", "program": "dft", "energy_above_hull_meV_per_atom": 0, "magnetic_order": "none"}, "notes_on_the_results": {"notes": ["The cut breaks 11.1 Y–Cu (3.16 Å), 11.1 Y–Sn (3.26 Å), 5.5 Cu–Sn (2.74 Å), 2.8 Sn–Sn (2.80 Å) and 2.8 Y–Y (3.86 Å) bonds per nm², for the two new faces together."]}, "run_times": {"this_property": ["The learned potential PET-OMat, first guess at the structure, which DFT may not use (11 atoms): 7 s on 4 vCPUs (AMD EPYC).", "The learned potential PET-OMat, screening and relaxations of candidate slabs, 3 runs (at most 112 atoms): from 61 s (1 face) to 7.6 min (13 faces) on 16 vCPUs (AMD EPYC), summing to 9.8 min.", "r²SCAN relaxation in a fixed cell, 4 runs (cell with vacuum): from 44 s (22 atoms, 45 k-points, 6 steps) to 1.8 min (44 atoms, 30 k-points, 6 steps) on 16 vCPUs (AMD EPYC), summing to 4.5 min.", "r²SCAN single point, 8 runs: from 40 s (11 atoms, 936 k-points) to 1.8 min (44 atoms, 56 k-points, cell with vacuum) on 16 vCPUs (AMD EPYC), summing to 7.9 min.", "Together these used 5.9 vCPU-hours.", "These runs were for 4 cuts of its faces together."]}}